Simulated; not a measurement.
{"formula": "C9H16N2O4S", "space_group": "P2_1", "property": "orbital make-up of the electronic states", "method": {"name": "r²SCAN+rVV10, with Löwdin's projections of the states", "program": "our DFT code", "known_error": "In our tests on 61 crystals, our DFT code and VASP agreed within 0.05 eV on a centre and 1 point on a share nine times in ten, but another choice of orbitals often changes a share by 10 to 60% of itself, and typically moves a centre by 0.1 eV, or by 0.3 for an early metal's d and 0.7 for a metal's p."}, "notes": ["Our DFT code projects the states on free atoms' orbitals, made orthogonal by Löwdin's method, and our own script averages over energy, so counts and shares are approximate.", "A shell's centre is the mean energy of the middle 80% of its filled states, over all its element's atoms, and its marks are the means around their 10% and 90% points. Its count includes its share of the bonds, so a formally empty shell has one too.", "Energies are from the valence-band top, and states are counted down to −12 eV. A shell may have gaps between its marks, so its centre is a mean and needn't be a level. Weight in a distant band can pull a mark far out, and the centre too.", "The shares of the highest filled and the lowest empty state are means over any states that are degenerate with them. Those within 0.3 eV can differ, since a flatter band nearby can outweigh that state.", "The rest of the states lies in shells that aren't named, such as most elements' outer s, or in no orbital, as between the atoms.", "The remaining notes are on the crystal's structure and ground state.", "In a crystal of molecules, the gap in r²SCAN+rVV10 was typically 35 to 45% narrower than by G₀W₀ in our tests."], "caution": "Some of these results are doubtful; see the notes after them.", "values": {"filled_shells": {"C 2p": {"electrons_per_atom": 2.8, "centre_eV": -4.81, "lower_mark_eV": -8.8, "upper_mark_eV": -2.0}, "H 1s": {"electrons_per_atom": 0.7, "centre_eV": -5.29, "lower_mark_eV": -9.8, "upper_mark_eV": -2.3}, "O 2p": {"electrons_per_atom": 4.7, "centre_eV": -2.77, "lower_mark_eV": -6.6, "upper_mark_eV": -0.3}, "N 2p": {"electrons_per_atom": 3.9, "centre_eV": -5.09, "lower_mark_eV": -9.2, "upper_mark_eV": -0.9}, "S 3p": {"electrons_per_atom": 1.9, "centre_eV": -6.86, "lower_mark_eV": -10.1, "upper_mark_eV": -3.4}}, "shares_within_0.3_eV_of_the_valence_band_top_percent": {"O 2p": 81, "C 2p": 9, "N 2p": 4, "H 1s": 2, "the rest": 3}, "shares_within_0.3_eV_of_the_conduction_band_bottom_percent": {"C 2p": 49, "O 2p": 20, "N 2p": 9, "H 1s": 8, "S 3p": 4, "the rest": 10}, "shares_of_the_highest_filled_state_percent": {"O 2p": 77, "C 2p": 12, "N 2p": 5, "H 1s": 2, "the rest": 3}, "shares_of_the_lowest_empty_state_percent": {"C 2p": 47, "O 2p": 17, "N 2p": 11, "H 1s": 11, "S 3p": 2, "the rest": 11}}, "structure": {"cell": {"a": 5.327, "b": 9.46, "c": 10.517, "beta": 91.77}, "sites": [["C", "2a", 0.0003, 0, 0.2596], ["C", "2a", 0.1923, 0.9409, 0.5362], ["C", "2a", 0.2582, 0.1923, 0.8679], ["C", "2a", 0.2684, 0.9569, 0.2964], ["C", "2a", 0.3013, 0.0675, 0.7799], ["C", "2a", 0.3319, 0.1653, 0.443], ["C", "2a", 0.3528, 0.16, 0.0036], ["C", "2a", 0.3468, 0.0041, 0.4303], ["C", "2a", 0.3599, 0.6587, 0.9866], ["H", "2a", 0.0342, 0.612, 0.7215], ["H", "2a", 0.0096, 0.8998, 0.5041], ["H", "2a", 0.0412, 0.4824, 0.8413], ["H", "2a", 0.0567, 0.2128, 0.8712], ["H", "2a", 0.0516, 0.2642, 0.0837], ["H", "2a", 0.1351, 0.4389, 0.6873], ["H", "2a", 0.2333, 0.9687, 0.8208], ["H", "2a", 0.2797, 0.0572, 0.0316], ["H", "2a", 0.2896, 0.8423, 0.2895], ["H", "2a", 0.3029, 0.3698, 0.0646], ["H", "2a", 0.3129, 0.2515, 0.1828], ["H", "2a", 0.2931, 0.8613, 0.5927], ["H", "2a", 0.3506, 0.2872, 0.8329], ["H", "2a", 0.402, 0.004, 0.2316], ["H", "2a", 0.4555, 0.4771, 0.5505], ["H", "2a", 0.4972, 0.0544, 0.7544], ["O", "2a", 0.1364, 0.6064, 0.341], ["O", "2a", 0.2561, 0.7676, 0.9402], ["O", "2a", 0.252, 0.5517, 0.0286], ["O", "2a", 0.3956, 0.245, 0.357], ["N", "2a", 0.2487, 0.2137, 0.5564], ["N", "2a", 0.2503, 0.2681, 0.0902], ["S", "2a", 0.1281, 0.0892, 0.6344]], "relaxed_in": "r²SCAN+rVV10", "starting_structure": "a measured one from the Crystallography Open Database"}, "ground_state": {"method": "r²SCAN+rVV10", "program": "our DFT code", "energy_above_hull_meV_per_atom": 172, "magnetic_order": "none"}, "notes_on_the_results": {"notes": ["What a shell has below the lowest energy that is counted, as in the 2s bands of N, O and F, is left out, so its count can be short. That limit may run through a band here, so the marks and centres of S 3p may depend on it."]}, "run_times": {"this_property": ["Our DFT code, r²SCAN+rVV10 single point with density of states (64 atoms, 45 k-points, 396-point k-mesh for the density of states): 3.0 min on 16 vCPUs (AMD EPYC)."]}}